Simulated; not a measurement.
{"series": "Capture at the levels of Hf_Al–v_Al in α-Al₂O₃", "what_changes": "the charge", "about": "These values are gathered from the members' own records, and the series may have further members that aren't given here. A pair of members is compared in the methods that have both. The methods disagree on it if two put it in opposite orders, each by more than any stated margin, and it's otherwise too close to tell if one is within that margin. Signs are counted likewise. A percentage is null where the mean size is within the margin. Agreement between methods doesn't show that they're right.", "quantities": [{"quantity": "the level above the valence band, in eV", "methods_and_checks": ["DFT, in supercells of 120 to 224 sites, with the screened hybrid HSE06, r²SCAN with 1/ε∞ of exact exchange (DD-r²SCAN), the middle-range hybrid HISS and plain r²SCAN. Each has its own band edges and its own curves, along the line between the two charges' minima. A small v is a vacancy. HSE06's levels passed their lab check, missing 55 measured ones, mostly in Si, Ge and GaN, by 0.13 eV on average (10% of the gap), while HISS's and r²SCAN's failed it. HSE06's differences within a host missed by 0.14 eV, nearly their own mean size, its only three in oxides were about 0.4 eV too shallow, and no gate oxide or silicon nitride was checked."], "members": [{"member": "(+2/+1)", "note": "Its own record has further notes. It's outside the gap in r²SCAN.", "HSE06": 0.41, "DD-r²SCAN": 1.49, "HISS": 0.94}, {"member": "(+1/0)", "note": "Its own record has further notes.", "HSE06": 0.97, "DD-r²SCAN": 2.03, "HISS": 1.48, "r²SCAN": 0.31}, {"member": "(0/-1)", "note": "Its own record has further notes.", "HSE06": 1.57, "DD-r²SCAN": 2.66, "HISS": 2.12, "r²SCAN": 0.87}, {"member": "(-1/-2)", "HSE06": 1.59, "DD-r²SCAN": 2.68, "HISS": 2.13, "r²SCAN": 0.96}, {"member": "(-2/-3)", "HSE06": 7.87, "DD-r²SCAN": 8.88, "HISS": 8.5, "r²SCAN": 7.11}]}, {"quantity": "the mean of the two charges' relaxation energies, in eV", "methods_and_checks": ["DFT, in supercells of 120 to 224 sites, with the screened hybrid HSE06, r²SCAN with 1/ε∞ of exact exchange (DD-r²SCAN), the middle-range hybrid HISS and plain r²SCAN. Each has its own band edges and its own curves, along the line between the two charges' minima. A small v is a vacancy. These missed their lab check: 20 in HSE06, mostly in GaN, were too large by 0.17 eV on average (53% of their mean), as an offset and not a factor, though changes within a host were good to 28%."], "members": [{"member": "(+2/+1)", "note": "Its own record has further notes. HSE06's and r²SCAN's rest on an extended curve.", "HSE06": 1.24, "DD-r²SCAN": 1.63, "HISS": 1.62, "r²SCAN": 0.73}, {"member": "(+1/0)", "note": "Its own record has further notes. HSE06's and r²SCAN's rest on an extended curve.", "HSE06": 1.23, "DD-r²SCAN": 1.61, "HISS": 1.61, "r²SCAN": 0.73}, {"member": "(0/-1)", "note": "Its own record has further notes.", "HSE06": 1.23, "DD-r²SCAN": 1.62, "HISS": 1.62, "r²SCAN": 0.76}, {"member": "(-1/-2)", "note": "HSE06's and r²SCAN's rest on an extended curve.", "HSE06": 1.37, "DD-r²SCAN": 1.65, "HISS": 1.64, "r²SCAN": 0.81}, {"member": "(-2/-3)", "note": "r²SCAN's rests on an extended curve.", "HSE06": 1.14, "DD-r²SCAN": 1.2, "HISS": 1.19, "r²SCAN": 1.13}], "agreement": {"margin": 0.03, "all methods": {"on_each_member's_sign": {"agree": 5, "disagree": 0}, "on_each_pair's_order": {"agree": 0, "disagree": 4, "too_close_to_tell": 6}}, "DD-r²SCAN against HSE06": {"on_each_member's_sign": {"agree": 5, "disagree": 0}, "on_each_pair's_order": {"agree": 5, "disagree": 0, "too_close_to_tell": 5}, "mean_difference": 0.3, "mean_absolute_difference_as_percent_of_the_mean_size": 24.2, "mean_absolute_difference_in_changes_between_members_as_percent_of_their_mean_size": 163.8}, "HISS against HSE06": {"on_each_member's_sign": {"agree": 5, "disagree": 0}, "on_each_pair's_order": {"agree": 4, "disagree": 0, "too_close_to_tell": 6}, "mean_difference": 0.294, "mean_absolute_difference_as_percent_of_the_mean_size": 23.7, "mean_absolute_difference_in_changes_between_members_as_percent_of_their_mean_size": 168.1}, "r²SCAN against HSE06": {"on_each_member's_sign": {"agree": 5, "disagree": 0}, "on_each_pair's_order": {"agree": 3, "disagree": 4, "too_close_to_tell": 3}, "mean_difference": -0.41, "mean_absolute_difference_as_percent_of_the_mean_size": 33.0, "mean_absolute_difference_in_changes_between_members_as_percent_of_their_mean_size": 242.6}}}, {"quantity": "the classical barrier to capturing a hole, in eV, where the level is in the gap and the curves give one under 2.5", "methods_and_checks": ["DFT, in supercells of 120 to 224 sites, with the screened hybrid HSE06, r²SCAN with 1/ε∞ of exact exchange (DD-r²SCAN), the middle-range hybrid HISS and plain r²SCAN. Each has its own band edges and its own curves, along the line between the two charges' minima. A small v is a vacancy. These missed their lab check: half of 16 in HSE06 were 0.12 to 2.3 eV where the measured activation energy is under 0.09, so a high one doesn't show that the real capture is slow."], "members": [{"member": "(+2/+1)", "note": "Its own record has further notes.", "DD-r²SCAN": 0.0, "HISS": 0.08}, {"member": "(+1/0)", "note": "Its own record has further notes. HSE06's, DD-r²SCAN's and r²SCAN's rest on an extended curve.", "HSE06": 0.02, "DD-r²SCAN": 0.04, "HISS": 0.0, "r²SCAN": 0.06}, {"member": "(0/-1)", "note": "Its own record has further notes. HSE06's, DD-r²SCAN's, HISS's and r²SCAN's rest on an extended curve.", "HSE06": 0.02, "HISS": 0.06, "r²SCAN": 0.01}, {"member": "(-1/-2)", "note": "HSE06's, DD-r²SCAN's, HISS's and r²SCAN's rest on an extended curve.", "HSE06": 0.04, "HISS": 0.07, "r²SCAN": 0.05}, {"member": "(-2/-3)", "note": "HSE06's is over 2.5."}]}]}